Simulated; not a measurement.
{"formula": "SrPd4P6", "space_group": "C2/c", "property": "band gap", "method": {"name": "HSE06, without phonons or spin–orbit coupling, but for the values that name the coupling", "program": "dft", "known_error": "In our tests on nine compounds of Pd, Pt or Ir without moments, none an oxide, fluoride or chloride, HSE06 missed the measured gap by 0.3 eV on average, either way."}, "notes": ["HSE06's band edges were sought on its k-mesh, at points where the ground state's bands lie at or near their edges, and where its own levels pointed to a narrower gap. So a place that symmetry doesn't fix is usually taken from those bands, and is only rough.", "The change that spin–orbit coupling makes to the gap is from HSE06 made self-consistent with it.", "Coordinates of k are in the reciprocal axes of the conventional cell."], "values": {"band_gap_eV": 0.33, "gap_type": "indirect", "valence_top_at": "near k = (0.85, 0.12, 0.09)", "conduction_bottom_at": "near k = (0.48, 0, 0.05)", "least_direct_gap_eV": 0.49, "least_direct_gap_at": "near k = (0.62, 0, −0.07)", "band_gap_with_spin_orbit_eV": 0.34, "least_direct_gap_with_spin_orbit_eV": 0.48}, "structure": {"cell": {"a": 8.32, "b": 8.039, "c": 11.446, "beta": 90.55}, "sites": [["Sr", "4e", 0, 0.1268, 0.25], ["Pd", "4a", 0, 0, 0], ["Pd", "4b", 0, 0.5, 0], ["Pd", "8f", 0.2047, 0.1988, 0.7504], ["P", "8f", 0.1099, 0.475, 0.6954], ["P", "8f", 0.137, 0.2456, 0.9513], ["P", "8f", 0.2497, 0.1345, 0.5517]], "relaxed_in": "r²SCAN", "starting_structure": "a guess, made by putting other elements into another crystal's structure, and relaxing or resizing it with learned potentials"}, "ground_state": {"method": "r²SCAN", "program": "dft", "energy_above_hull_meV_per_atom": 18, "band_gap_eV": 0.13, "magnetic_order": "none"}, "notes_on_the_results": {"notes": ["At their nearest, the two edges' k-points lie 0.30 Å⁻¹ apart."]}, "run_times": {"this_property": ["HSE06 single point with band energies, 7 runs (22 atoms): from 17 s (8 k-points, bands at 7 k-points) to 78 s (48 k-points, bands at 7 k-points) on 16 vCPUs, summing to 5.3 min.", "r²SCAN+SOC single point with band energies (22 atoms, 30 k-points, with a search for the band edges over many further k-points): 29 s on 16 vCPUs (AMD EPYC).", "HSE06+SOC single point with band energies, 4 runs (22 atoms, 8 k-points): from 2.0 min (bands at 3 k-points) to 2.5 min (bands at 11 k-points) on 32 vCPUs (AMD EPYC), summing to 9.4 min.", "Together these used 6.6 vCPU-hours."]}}